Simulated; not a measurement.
{"formula": "SrMg4ZnIn2", "space_group": "R-3m", "property": "plasma frequency and Fermi velocity", "method": {"name": "r²SCAN", "program": "The DFT code and BoltzTraP2 26.3.1", "known_error": "In our tests on 28 metals, its plasma frequencies missed the measured ones by 13% in the median and were mostly too high, most of all in the magnets Fe and FeSn, at 1.7 and 2.6 times the measured."}, "notes": ["BoltzTraP2 interpolated the bands from 319 irreducible k-points. The sums over the Fermi surface are at 300 K, without spin–orbit coupling. The plasma frequency is Drude's, unscreened. All electrons are taken to have one mean free path λ, which isn't calculated. Correlations that make electrons heavier are left out."], "values": {"plasma_frequency_eV": 4.11, "rms_fermi_velocity_1e5_m_per_s": 7.26, "resistivity_times_mean_free_path_1e-16_ohm_m2": 22.8, "lowest_plasma_frequency_eV": 2.79, "highest_plasma_frequency_eV": 4.63, "resistivity_times_mean_free_path_along_best_axis_1e-16_ohm_m2": 19.0, "resistivity_times_mean_free_path_along_worst_axis_1e-16_ohm_m2": 38.1}, "structure": {"cell": {"a": 4.944, "c": 27.761}, "sites": [["Sr", "3a", 0, 0, 0], ["Mg", "6c", 0, 0, 0.135], ["Mg", "6c", 0, 0, 0.4046], ["Zn", "3b", 0, 0, 0.5], ["In", "6c", 0, 0, 0.2522]], "relaxed_in": "r²SCAN", "starting_structure": "a calculated one from the Alexandria database"}, "ground_state": {"method": "r²SCAN", "program": "dft", "energy_above_hull_meV_per_atom": 108, "magnetic_order": "none"}, "notes_on_the_results": {"notes": ["The plasma frequency is 4.63 eV in the ab plane and 2.79 along c, with a root mean square of 4.11. On their own k-mesh, these sums have 0.30 states per eV and atom at the Fermi level.", "The resistivity times λ is 19.0 × 10⁻¹⁶ Ω m² in the ab plane and 38.1 along c, with a harmonic mean of 22.8."]}, "run_times": {"this_property": ["r²SCAN single point with band energies (8 atoms, 256 k-points, bands at 50 k-points): 13 s on 4 vCPUs (AMD EPYC).", "r²SCAN single point with band energies, 4 runs (8 atoms, 256 k-points): from 7 s (bands at 132 k-points) to 14 s (bands at 320 k-points) on 16 vCPUs (AMD EPYC), summing to 41 s.", "BoltzTraP2, band interpolation and Boltzmann transport, 3 runs (8 atoms, 7 bands): from 6 s (50 irreducible k-points) to 7 s (319 irreducible k-points) on 4 vCPUs (AMD EPYC), summing to 20 s.", "Together these used 13 vCPU-minutes."]}}